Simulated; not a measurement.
{"formula": "Eu2MgIrO6", "space_group": "P2_1/c", "property": "plasma frequency and Fermi velocity", "method": {"name": "r²SCAN", "program": "The DFT code and BoltzTraP2 26.3.1", "known_error": "In our tests on 28 metals, its plasma frequencies missed the measured ones by 13% in the median and were mostly too high, most of all in the magnets Fe and FeSn, at 1.7 and 2.6 times the measured."}, "notes": ["BoltzTraP2 interpolated the bands from 638 irreducible k-points. The sums over the Fermi surface are at 300 K, without spin–orbit coupling. The plasma frequency is Drude's, unscreened. All electrons are taken to have one mean free path λ, which isn't calculated. Correlations that make electrons heavier are left out.", "r²SCAN puts europium's filled 4f states too high, so the real crystal may be a semiconductor, with no Fermi surface.", "These are the figures of the magnetic order that is given, and can change much with that order.", "The remaining notes are on the crystal's structure and ground state.", "r²SCAN can make the volume of a compound of divalent Eu 5% too small. It also binds trivalent Eu too weakly, by about 0.6 eV for each Eu atom beyond its usual error, in our test against measurement.", "The magnetic orders were compared without spin–orbit coupling, which is strong on Ir, and can change which is lowest.", "r²SCAN can give a metal moments that are too large, or that the real one lacks, and can choose the wrong order."], "caution": "The crystal's structure or ground state is in some doubt; see the notes after the results.", "structure": {"cell": {"a": 5.463, "b": 5.604, "c": 9.493, "beta": 125.15}, "sites": [["Eu", "4e", 0.2395, 0.049, 0.7491], ["Mg", "2a", 0, 0, 0], ["Ir", "2d", 0.5, 0, 0.5], ["O", "4e", 0.1605, 0.1965, 0.4563], ["O", "4e", 0.2604, 0.7055, 0.4549], ["O", "4e", 0.3402, 0.0242, 0.254]], "relaxed_in": "r²SCAN", "starting_structure": "a calculated one from the Materials Project"}, "values": {"plasma_frequency_eV": 0.79, "rms_fermi_velocity_1e5_m_per_s": 0.57, "resistivity_times_mean_free_path_1e-16_ohm_m2": 51.2, "lowest_plasma_frequency_eV": 0.72, "highest_plasma_frequency_eV": 0.88, "resistivity_times_mean_free_path_along_best_axis_1e-16_ohm_m2": 40.0, "resistivity_times_mean_free_path_along_worst_axis_1e-16_ohm_m2": 59.4, "spin_polarisation_of_current_percent": 100}, "ground_state": {"method": "r²SCAN", "program": "dft", "energy_above_hull_meV_per_atom": 0, "magnetic_order": "ferrimagnetic"}, "notes_on_the_results": {"notes": ["The plasma frequency is 0.88 eV at 6° from the normal to the bc plane, 0.74 along b and 0.72 at 6° from c, with a root mean square of 0.79.", "The resistivity times λ is 40.0 × 10⁻¹⁶ Ω m² at 3° from the normal to the bc plane and 59.4 across that direction, with a harmonic mean of 51.2.", "The mean plasma frequency is 0.79 eV for the majority spin and 0.00 eV for the minority spin, which add in squares. In these sums the two spins have 0.86 and 0.00 states per eV and atom. With one relaxation time, the current's spin polarisation is 100%, in favour of the majority spin.", "The remaining notes are on the crystal's structure and ground state.", "Its Eu has a moment of about 6 μB, which marks it as trivalent, or nearly so. The real trivalent ion has no moment in its ground state, since its orbital moment, which is left out here, cancels its spin. r²SCAN also puts its one empty majority-spin 4f level at or just above the Fermi level, which closes any real gap or makes it far too narrow.", "r²SCAN puts europium's filled 4f states too high, which often closes a gap, and then makes its magnetic order unreliable. In that functional the crystal's electrons nearly fill whole bands, so the real one may well be a semiconductor."]}, "run_times": {"this_property": ["r²SCAN single point with band energies, 6 runs (20 atoms, 378 k-points, spin-polarised): from 53 s (bands at 92 k-points) to 97 s (bands at 320 k-points) on 16 vCPUs (AMD EPYC), summing to 7.7 min.", "BoltzTraP2, band interpolation and Boltzmann transport, 3 runs (20 atoms, 16 bands): from 5 s (248 irreducible k-points) to 8 s (638 irreducible k-points) on 4 vCPUs (AMD EPYC), summing to 19 s.", "Together these used 2.1 vCPU-hours."]}}